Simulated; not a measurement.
{"formula": "K3InV2Cl9", "space_group": "P-3m1", "property": "refractive index and optical absorption", "method": {"name": "r²SCAN+U+rVV10 by independent particles, moved to HSE06's gap, without excitons, local fields, phonons or spin–orbit coupling", "program": "dft", "known_error": "Our tests don't cover a spectrum that fails its checks."}, "notes": ["HSE06 can hold up moments and open a false gap in a compound that is really a metal, as many with one d electron or a mixed valence are.", "The remaining notes are on the crystal's structure and ground state.", "In our tests on five chlorides and bromides, the gap in r²SCAN with a U was up to 1.5 eV too narrow.", "r²SCAN+U+rVV10 can choose the wrong magnetic order, or give one to a crystal that really has none."], "caution": "Some of these results are doubtful; see the notes after them.", "values": {"refractive_index_at_589_nm": null, "onset_of_direct_absorption_at_1_per_μm_eV": null}, "structure": {"cell": {"a": 6.963, "c": 9.992}, "sites": [["K", "1a", 0, 0, 0], ["K", "2d", "1/3", "2/3", 0.2613], ["In", "1b", 0, 0, 0.5], ["V", "2d", "1/3", "2/3", 0.8504], ["Cl", "3e", 0.5, 0, 0], ["Cl", "6i", 0.1691, 0.8309, 0.7213]], "relaxed_in": "r²SCAN+U+rVV10 (U = 1 eV on V)", "starting_structure": "a calculated one from the Alexandria database"}, "ground_state": {"method": "r²SCAN+U+rVV10", "program": "dft", "energy_above_hull_meV_per_atom": 131, "magnetic_order": "antiferromagnetic", "kind_of_order_is_decided_in_this_method": false}, "notes_on_the_results": {"notes": ["The unshifted direct gap is under 0.15 eV. The dipoles grow as one over that gap, and a shift doesn't shrink them, so the absorption near the edge can be far too high. So none of the figures in these notes is given as a value.", "Optical spectrum by independent particles, in the DFT code with r²SCAN+U+rVV10, without excitons, local fields, phonons or spin–orbit coupling. Every transition is moved up by 0.19 eV, which makes the least direct gap 0.32 eV, as in HSE06. That is also its band gap, to within 0.02 eV.", "The transition across r²SCAN+U+rVV10's least direct gap is weak: its Kane energy 2|p|²/m is 0.06 eV, as a mean over polarisations (0.04 across c and 0.12 along c). No transition at that point up to 3.0 eV higher has a mean Kane energy of 1 eV. But absorption is strong just above that gap, from transitions at other k-points, so this one doesn't describe the edge, which is given no Kane energy.", "Averaged over polarisations, absorption reaches 1 per μm (10⁴ cm⁻¹) at 0.32 eV, which is 0.01 eV above the band gap of 0.31 eV, and 10 per μm at 0.33 eV. At 589 nm (2.10 eV) it is under 0.01 per μm.", "Some polarisation reaches 1 per μm at 0.32 eV, and each has done so by 0.95 eV. But they don't all reach it at once until 2.45 eV, so no spread is given.", "Up to 7 eV, the mean ε₂, smoothed by 0.1 eV, has peaks of 0.91 at 1.1 eV, 1.6 at 3.4 eV, 1.8 at 4.3 eV and 3.0 at 6.5 eV.", "With the ions held, the mean permittivity is 11.70 in the static limit, for a long-wave index of 3.42 and a birefringence of 3.383. At 589 nm the mean refractive index is 1.90 (1.89 across c and 1.92 along c), with a birefringence of 0.254. That photon's energy lies above the direct gap, so the index there is the real part of a complex one, and can change fast with the wavelength. The mean index rises by 0.1833 from 656 to 486 nm, for an Abbe number of 4.9, which doesn't count, since the crystal absorbs at or near those wavelengths.", "Sunlight (AM1.5G) offers 68.8 mA/cm² above the band gap of 0.31 eV, of which a film 500 nm thick on a mirror, with no reflection at its front, absorbs 30.4. With only the radiative loss of a perfect absorber with that gap, the film's efficiency would be 2.0%.", "The shift exceeds the gap that it corrects, so the strength of the absorption near the edge is uncertain. In a magnet one shift for all transitions is crude, and those within an ion's own shell, which colour many such crystals, are missing. Its magnetic order, with its orbitals, has less symmetry than the given structure, and so adds to any difference between polarisations. Domains, or warmth, would average that part out.", "The order of its spins splits polarisations that the given structure makes alike, so the spread of the onsets is unsure, and the birefringence may owe something to that order.", "The remaining notes are on the crystal's structure and ground state.", "The magnetic order is undecided, since a last start reached a state below the one that is given, and no other orders were tried there.", "Relaxed from bonds that are long and short in turn from ion to ion, which the starting structure's symmetry forbids, the crystal reaches a state with opposed spins that lies 359 meV per V below the state that is given, with a gap of about 0.5 eV. That shifts atoms by up to 1.06 Å, and the gain includes any tilts or other moves that come with it. So it would distort, and the values are the undistorted crystal's.", "In its magnetic order, a distortion strains the crystal by up to 1.1% and shifts atoms by up to 0.07 Å, which is averaged out in the structure that is given."]}, "run_times": {"this_property": ["HSE06 single point with band energies, 3 runs (30 atoms, 12 k-points, bands at 7 k-points, spin-polarised): 73 s to 2.2 min each on 32 vCPUs (Intel Xeon), summing to 4.7 min.", "PBEsol+U single point, 2 runs (30 atoms, 4 k-points, spin-polarised): 15 to 20 s each on 4 vCPUs (Intel Xeon).", "PBEsol+U search for the lowest filling of the orbitals (30 atoms, 4 k-points, spin-polarised, light settings): 5.0 min on 4 vCPUs (Intel Xeon).", "r²SCAN+U+rVV10 single point with independent-particle optics (30 atoms, 144 k-points, 298 bands, k·p interpolation between the k-points, spin-polarised): 8.9 min on 16 vCPUs (Intel Xeon).", "r²SCAN+U+rVV10 single point with independent-particle optics (30 atoms, 144 k-points, 1 k-point for the optics, 58 empty bands, spin-polarised): 4.4 min on 16 vCPUs (Intel Xeon).", "Together these used 6.4 vCPU-hours."]}}